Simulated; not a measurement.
{"material": "monolayer SnSe on Co(0001)", "family": "contacts to monolayer semiconductors", "design": {"channel": "SnSe", "contact": "Co", "face": null}, "system": "monolayer SnSe on Co(0001)", "channel": "SnSe", "contact": "Co", "contact_structure": "hcp", "contact_face": "(0001)", "method": "One unstrained sheet on a slab of the contact, relaxed in r²SCAN+rVV10 by our DFT code, with 0.1 eV of Gaussian smearing, from a structure that the learned potential PET-MAD had chosen and relaxed. The Fermi level and the electrostatic potential are from r²SCAN+rVV10 single points in our DFT code. The work of separation is from r²SCAN+rVV10 single points on the whole and its two parts, in our DFT code. The free sheet's HSE06 band edges, from our DFT code, with corrections for spin–orbit coupling and the k-mesh from r²SCAN+rVV10 in VASP 6.6.1 (our patched build), are placed by the electrostatic potential at the sheet's innermost atoms. The values are the cells' weighted mean.", "check_against_measurements": {"summary": "Against published spectra of 18 monolayers on clean conductors (such as those of Bruix et al.), hole barriers were 0.20 eV off (root mean square, and 0.64 at worst), and the change from one channel to another 0.13 eV off, while three monolayer transistors' electron barriers (Xing et al. and Liu et al.) were 0.16 to 0.63 eV under the calculated ones. The change from one contact to another is much less sure: in those spectra it was 0.23 eV off, no better than predicting no change (0.20), and in devices, mostly of thicker flakes that were calculated as one sheet, it was 0.34 eV off against 0.42, a gain that rests on one laboratory's series, with only 5 of 14 large calculated changes measured at half their size or more. One more measured contact gave no result, as its relaxation didn't settle. A later comparison, with one spectrum each of MoSSe, WSSe, PtTe₂, phosphorene, arsenene and PbI₂ (such as that of Sakano et al.), was worse: their hole barriers were 0.38 eV off (0.73 for phosphorene), and a change of channel 0.41 eV, against 0.73 for predicting none. Beyond those, only the dichalcogenides of Mo and W, PtSe₂, InSe and GaSe were compared. The other properties, the metallic compounds and most of the other contacts weren't.", "properties": {"electron barrier": {"bar": "missed, with an error of 0.23 eV in a change of contact in spectra, against 0.20 for predicting no change, though it met the bar in devices and, over all the spectra, for a change of channel", "least_change_taken_as_resolved": "0.45 eV"}, "hole barrier": {"bar": "missed, with an error of 0.23 eV in a change of contact in spectra, against 0.20 for predicting no change, though it met the bar in devices and, over all the spectra, for a change of channel", "least_change_taken_as_resolved": "0.45 eV"}}, "failed": {"a barrier's change between two contacts, against spectra": "an error in a change of 0.23 eV, against a bar of 0.40 and 0.20 for predicting no change, though it beat that against devices"}}, "limits": "This is an ideal, clean and static contact to an undoped sheet, unlike a metal that is evaporated straight onto one. The free sheet's edges are moved rigidly, which leaves out the contact's screening of the gap and the mixing of their states. Barriers read from transistors can be far lower. Only pure Fe, Co and Ni have spin, and no charge density wave is looked for, though a contact's free top layer can relax into one. The sheet can shift one thin slab's work function by up to about 0.3 eV.", "caution": "Some of these results are doubtful; see the notes after them.", "definitions": "The electron barrier is the sheet's conduction edge less the Fermi level, and the hole barrier the Fermi level less its valence edge. The spacing is between the two facing planes of atoms. Each element of the sheet's lower face counts as a plane of its own, and the spacing is to the mean height of whichever lies lower. The work of separation parts the two without letting either relax.", "free_sheet": {"structure": "puckered", "lattice_A": [4.163, 4.5], "ionisation_energy_eV": 4.752, "electron_affinity_eV": 3.206}, "values": {"electron_barrier_eV": 0.702, "hole_barrier_eV": 0.843, "work_function_of_slab_underside_eV": 5.11, "vacuum_level_change_on_adding_sheet_eV": -0.049, "rigid_work_of_separation_J_per_m2": 2.721, "spacing_between_outer_planes_A": 2.065}, "cells": [{"contact_thickness": "5 planes", "contact_strains": [0.0148, -0.0244], "area_A2": 93.68, "weight": 0.5, "values": {"electron_barrier_eV": 0.715, "hole_barrier_eV": 0.83, "work_function_of_slab_underside_eV": 5.104, "vacuum_level_change_on_adding_sheet_eV": -0.03, "rigid_work_of_separation_J_per_m2": 2.739, "spacing_between_outer_planes_A": 2.055}, "largest_force_eV_per_A": 0.021, "structure_from_learned_potential": {"cell_A": [[4.163, 0.0, 0.0], [0.0, 22.501, 0.0], [0.0, 0.0, 27.605]], "symbols": ["Sn", "Sn", "Se", "Se", "Sn", "Sn", "Se", "Se", "Sn", "Sn", "Se", "Se", "Sn", "Sn", "Se", "Se", "Sn", "Sn", "Se", "Se", "Co", "Co", "Co", "Co", "Co", "Co", "Co", "Co", "Co", "Co", "Co", "Co", "Co", "Co", "Co", "Co", "Co", "Co", "Co", "Co", "Co", "Co", "Co", "Co", "Co", "Co", "Co", "Co", "Co", "Co", "Co", "Co", "Co", "Co", "Co", "Co", "Co", "Co", "Co", "Co", "Co", "Co", "Co", "Co", "Co", "Co", "Co", "Co", "Co", "Co", "Co", "Co", "Co", "Co", "Co", "Co", "Co", "Co", "Co", "Co", "Co", "Co", "Co", "Co", "Co", "Co", "Co", "Co", "Co", "Co", "Co", "Co", "Co", "Co", "Co", "Co", "Co", "Co", "Co", "Co", "Co", "Co", "Co", "Co", "Co", "Co", "Co", "Co", "Co", "Co"], "positions_A": [[3.183, 21.089, 16.864], [4.089, 25.474, 19.825], [2.236, 23.599, 20.465], [5.266, 23.135, 16.754], [3.221, 25.294, 16.901], [5.184, 29.507, 19.243], [3.097, 28.135, 20.45], [5.456, 27.508, 16.58], [3.066, 30.002, 16.866], [3.185, 33.943, 20.08], [1.078, 32.158, 20.288], [5.366, 32.328, 16.568], [3.167, 34.303, 17.017], [3.196, 38.755, 19.934], [1.098, 37.056, 20.13], [5.089, 36.37, 16.57], [3.216, 38.794, 16.877], [2.996, 43.671, 19.776], [0.921, 42.304, 20.605], [5.028, 41.219, 16.582], [2.111, 1.267, 14.765], [0.036, -0.001, 14.776], [2.104, 3.754, 14.767], [0.039, 2.492, 14.628], [2.098, 6.252, 14.782], [0.019, 5.0, 14.696], [2.096, 8.732, 14.736], [0.035, 7.499, 14.638], [2.093, 11.226, 14.76], [0.0, 10.008, 14.677], [2.143, 13.756, 14.678], [0.042, 12.529, 14.789], [2.113, 16.251, 14.644], [0.038, 15.028, 14.777], [2.12, 18.747, 14.692], [0.033, 17.498, 14.784], [2.112, 21.247, 14.635], [0.033, 19.989, 14.78], [0.694, 1.25, 12.783], [2.775, 22.501, 12.783], [0.694, 3.75, 12.783], [2.775, 2.5, 12.783], [0.694, 6.25, 12.783], [2.775, 5.0, 12.783], [0.694, 8.75, 12.783], [2.775, 7.5, 12.783], [0.694, 11.251, 12.783], [2.775, 10.001, 12.783], [0.694, 13.751, 12.783], [2.775, 12.501, 12.783], [0.694, 16.251, 12.783], [2.775, 15.001, 12.783], [0.694, 18.751, 12.783], [2.775, 17.501, 12.783], [0.694, 21.251, 12.783], [2.775, 20.001, 12.783], [2.082, 1.25, 10.841], [0.0, 0.0, 10.841], [2.082, 3.75, 10.841], [0.0, 2.5, 10.841], [2.082, 6.25, 10.841], [0.0, 5.0, 10.841], [2.082, 8.75, 10.841], [0.0, 7.5, 10.841], [2.082, 11.251, 10.841], [0.0, 10.001, 10.841], [2.082, 13.751, 10.841], [0.0, 12.501, 10.841], [2.082, 16.251, 10.841], [0.0, 15.001, 10.841], [2.082, 18.751, 10.841], [0.0, 17.501, 10.841], [2.082, 21.251, 10.841], [0.0, 20.001, 10.841], [0.694, 1.25, 8.891], [2.775, 22.501, 8.891], [0.694, 3.75, 8.891], [2.775, 2.5, 8.891], [0.694, 6.25, 8.891], [2.775, 5.0, 8.891], [0.694, 8.75, 8.891], [2.775, 7.5, 8.891], [0.694, 11.251, 8.891], [2.775, 10.001, 8.891], [0.694, 13.751, 8.891], [2.775, 12.501, 8.891], [0.694, 16.251, 8.891], [2.775, 15.001, 8.891], [0.694, 18.751, 8.891], [2.775, 17.501, 8.891], [0.694, 21.251, 8.891], [2.775, 20.001, 8.891], [2.082, 1.25, 7.0], [0.0, 0.0, 7.0], [2.082, 3.75, 7.0], [0.0, 2.5, 7.0], [2.082, 6.25, 7.0], [0.0, 5.0, 7.0], [2.082, 8.75, 7.0], [0.0, 7.5, 7.0], [2.082, 11.251, 7.0], [0.0, 10.001, 7.0], [2.082, 13.751, 7.0], [0.0, 12.501, 7.0], [2.082, 16.251, 7.0], [0.0, 15.001, 7.0], [2.082, 18.751, 7.0], [0.0, 17.501, 7.0], [2.082, 21.251, 7.0], [0.0, 20.001, 7.0]]}, "structure_after_dft": {"cell_A": [[4.163, 0.0, 0.0], [0.0, 22.501, 0.0], [0.0, 0.0, 27.605]], "symbols": ["Sn", "Sn", "Se", "Se", "Sn", "Sn", "Se", "Se", "Sn", "Sn", "Se", "Se", "Sn", "Sn", "Se", "Se", "Sn", "Sn", "Se", "Se", "Co", "Co", "Co", "Co", "Co", "Co", "Co", "Co", "Co", "Co", "Co", "Co", "Co", "Co", "Co", "Co", "Co", "Co", "Co", "Co", "Co", "Co", "Co", "Co", "Co", "Co", "Co", "Co", "Co", "Co", "Co", "Co", "Co", "Co", "Co", "Co", "Co", "Co", "Co", "Co", "Co", "Co", "Co", "Co", "Co", "Co", "Co", "Co", "Co", "Co", "Co", "Co", "Co", "Co", "Co", "Co", "Co", "Co", "Co", "Co", "Co", "Co", "Co", "Co", "Co", "Co", "Co", "Co", "Co", "Co", "Co", "Co", "Co", "Co", "Co", "Co", "Co", "Co", "Co", "Co", "Co", "Co", "Co", "Co", "Co", "Co", "Co", "Co", "Co", "Co"], "positions_A": [[3.275, 21.141, 17.012], [4.482, 25.838, 19.881], [2.724, 24.067, 20.84], [5.133, 23.5, 16.889], [3.178, 25.608, 17.142], [5.311, 29.705, 19.536], [3.274, 28.314, 20.711], [5.423, 27.712, 16.813], [3.076, 30.117, 17.084], [3.077, 34.026, 20.311], [1.022, 32.25, 20.639], [5.38, 32.352, 16.807], [3.13, 34.456, 17.2], [3.294, 38.531, 20.229], [1.221, 36.817, 20.364], [5.092, 36.484, 16.841], [3.283, 38.868, 17.085], [3.272, 44.188, 19.912], [1.196, 42.95, 20.9], [4.976, 41.255, 16.887], [2.141, 1.257, 14.774], [0.061, -0.026, 14.818], [2.13, 3.781, 14.805], [0.052, 2.462, 14.812], [2.116, 6.279, 14.821], [0.049, 4.984, 14.772], [2.105, 8.747, 14.8], [0.031, 7.496, 14.743], [2.124, 11.227, 14.823], [0.039, 10.012, 14.76], [2.133, 13.743, 14.774], [0.037, 12.531, 14.82], [2.141, 16.248, 14.762], [0.051, 15.033, 14.812], [2.131, 18.739, 14.799], [0.045, 17.51, 14.832], [2.143, 21.245, 14.737], [0.057, 19.981, 14.802], [0.694, 1.25, 12.821], [2.775, 22.501, 12.821], [0.694, 3.75, 12.821], [2.775, 2.5, 12.821], [0.694, 6.25, 12.821], [2.775, 5.0, 12.821], [0.694, 8.75, 12.821], [2.775, 7.5, 12.821], [0.694, 11.251, 12.821], [2.775, 10.001, 12.821], [0.694, 13.751, 12.821], [2.775, 12.501, 12.821], [0.694, 16.251, 12.821], [2.775, 15.001, 12.821], [0.694, 18.751, 12.821], [2.775, 17.501, 12.821], [0.694, 21.251, 12.821], [2.775, 20.001, 12.821], [2.082, 1.25, 10.799], [0.0, 0.0, 10.799], [2.082, 3.75, 10.799], [0.0, 2.5, 10.799], [2.082, 6.25, 10.799], [0.0, 5.0, 10.799], [2.082, 8.75, 10.799], [0.0, 7.5, 10.799], [2.082, 11.251, 10.799], [0.0, 10.001, 10.799], [2.082, 13.751, 10.799], [0.0, 12.501, 10.799], [2.082, 16.251, 10.799], [0.0, 15.001, 10.799], [2.082, 18.751, 10.799], [0.0, 17.501, 10.799], [2.082, 21.251, 10.799], [0.0, 20.001, 10.799], [0.694, 1.25, 8.765], [2.775, 22.501, 8.765], [0.694, 3.75, 8.765], [2.775, 2.5, 8.765], [0.694, 6.25, 8.765], [2.775, 5.0, 8.765], [0.694, 8.75, 8.765], [2.775, 7.5, 8.765], [0.694, 11.251, 8.765], [2.775, 10.001, 8.765], [0.694, 13.751, 8.765], [2.775, 12.501, 8.765], [0.694, 16.251, 8.765], [2.775, 15.001, 8.765], [0.694, 18.751, 8.765], [2.775, 17.501, 8.765], [0.694, 21.251, 8.765], [2.775, 20.001, 8.765], [2.082, 1.25, 6.823], [0.0, 0.0, 6.823], [2.082, 3.75, 6.823], [0.0, 2.5, 6.823], [2.082, 6.25, 6.823], [0.0, 5.0, 6.823], [2.082, 8.75, 6.823], [0.0, 7.5, 6.823], [2.082, 11.251, 6.823], [0.0, 10.001, 6.823], [2.082, 13.751, 6.823], [0.0, 12.501, 6.823], [2.082, 16.251, 6.823], [0.0, 15.001, 6.823], [2.082, 18.751, 6.823], [0.0, 17.501, 6.823], [2.082, 21.251, 6.823], [0.0, 20.001, 6.823]]}}, {"contact_thickness": "6 planes", "contact_strains": [0.0148, -0.0244], "area_A2": 93.68, "weight": 0.5, "values": {"electron_barrier_eV": 0.689, "hole_barrier_eV": 0.856, "work_function_of_slab_underside_eV": 5.116, "vacuum_level_change_on_adding_sheet_eV": -0.069, "rigid_work_of_separation_J_per_m2": 2.703, "spacing_between_outer_planes_A": 2.074}, "largest_force_eV_per_A": 0.043, "structure_from_learned_potential": {"cell_A": [[4.163, 0.0, 0.0], [0.0, 22.501, 0.0], [0.0, 0.0, 29.503]], "symbols": ["Sn", "Sn", "Se", "Se", "Sn", "Sn", "Se", "Se", "Sn", "Sn", "Se", "Se", "Sn", "Sn", "Se", "Se", "Sn", "Sn", "Se", "Se", "Co", "Co", "Co", "Co", "Co", "Co", "Co", "Co", "Co", "Co", "Co", "Co", "Co", "Co", "Co", "Co", "Co", "Co", "Co", "Co", "Co", "Co", "Co", "Co", "Co", "Co", "Co", "Co", "Co", "Co", "Co", "Co", "Co", "Co", "Co", "Co", "Co", "Co", "Co", "Co", "Co", "Co", "Co", "Co", "Co", "Co", "Co", "Co", "Co", "Co", "Co", "Co", "Co", "Co", "Co", "Co", "Co", "Co", "Co", "Co", "Co", "Co", "Co", "Co", "Co", "Co", "Co", "Co", "Co", "Co", "Co", "Co", "Co", "Co", "Co", "Co", "Co", "Co", "Co", "Co", "Co", "Co", "Co", "Co", "Co", "Co", "Co", "Co", "Co", "Co", "Co", "Co", "Co", "Co", "Co", "Co", "Co", "Co", "Co", "Co", "Co", "Co", "Co", "Co", "Co", "Co", "Co", "Co"], "positions_A": [[3.078, 14.821, 18.838], [6.432, 18.952, 21.869], [4.18, 17.153, 22.319], [5.181, 16.906, 18.667], [3.056, 19.039, 18.869], [5.276, 23.39, 21.23], [3.203, 22.169, 22.452], [5.019, 21.261, 18.515], [3.222, 23.784, 18.826], [7.333, 27.758, 22.032], [5.26, 26.019, 22.278], [5.096, 26.111, 18.489], [3.125, 28.104, 18.964], [7.666, 32.977, 21.655], [5.559, 31.578, 22.503], [5.377, 30.181, 18.578], [3.15, 32.594, 18.758], [6.813, 37.289, 21.819], [4.505, 35.399, 22.252], [5.44, 34.964, 18.522], [2.117, 1.244, 16.578], [0.033, 0.009, 16.739], [2.149, 3.75, 16.613], [0.04, 2.474, 16.687], [2.104, 6.286, 16.725], [0.051, 4.98, 16.726], [2.111, 8.77, 16.725], [0.022, 7.5, 16.64], [2.102, 11.258, 16.715], [0.055, 10.0, 16.561], [2.09, 13.736, 16.715], [0.017, 12.501, 16.636], [2.092, 16.247, 16.72], [0.028, 15.006, 16.591], [2.104, 18.748, 16.575], [0.012, 17.52, 16.698], [2.122, 21.251, 16.636], [0.026, 20.004, 16.725], [0.694, 1.25, 14.726], [2.775, 22.501, 14.726], [0.694, 3.75, 14.726], [2.775, 2.5, 14.726], [0.694, 6.25, 14.726], [2.775, 5.0, 14.726], [0.694, 8.75, 14.726], [2.775, 7.5, 14.726], [0.694, 11.251, 14.726], [2.775, 10.001, 14.726], [0.694, 13.751, 14.726], [2.775, 12.501, 14.726], [0.694, 16.251, 14.726], [2.775, 15.001, 14.726], [0.694, 18.751, 14.726], [2.775, 17.501, 14.726], [0.694, 21.251, 14.726], [2.775, 20.001, 14.726], [2.082, 1.25, 12.784], [0.0, 0.0, 12.784], [2.082, 3.75, 12.784], [0.0, 2.5, 12.784], [2.082, 6.25, 12.784], [0.0, 5.0, 12.784], [2.082, 8.75, 12.784], [0.0, 7.5, 12.784], [2.082, 11.251, 12.784], [0.0, 10.001, 12.784], [2.082, 13.751, 12.784], [0.0, 12.501, 12.784], [2.082, 16.251, 12.784], [0.0, 15.001, 12.784], [2.082, 18.751, 12.784], [0.0, 17.501, 12.784], [2.082, 21.251, 12.784], [0.0, 20.001, 12.784], [0.694, 1.25, 10.841], [2.775, 22.501, 10.841], [0.694, 3.75, 10.841], [2.775, 2.5, 10.841], [0.694, 6.25, 10.841], [2.775, 5.0, 10.841], [0.694, 8.75, 10.841], [2.775, 7.5, 10.841], [0.694, 11.251, 10.841], [2.775, 10.001, 10.841], [0.694, 13.751, 10.841], [2.775, 12.501, 10.841], [0.694, 16.251, 10.841], [2.775, 15.001, 10.841], [0.694, 18.751, 10.841], [2.775, 17.501, 10.841], [0.694, 21.251, 10.841], [2.775, 20.001, 10.841], [2.082, 1.25, 8.891], [0.0, 0.0, 8.891], [2.082, 3.75, 8.891], [0.0, 2.5, 8.891], [2.082, 6.25, 8.891], [0.0, 5.0, 8.891], [2.082, 8.75, 8.891], [0.0, 7.5, 8.891], [2.082, 11.251, 8.891], [0.0, 10.001, 8.891], [2.082, 13.751, 8.891], [0.0, 12.501, 8.891], [2.082, 16.251, 8.891], [0.0, 15.001, 8.891], [2.082, 18.751, 8.891], [0.0, 17.501, 8.891], [2.082, 21.251, 8.891], [0.0, 20.001, 8.891], [0.694, 1.25, 7.0], [2.775, 22.501, 7.0], [0.694, 3.75, 7.0], [2.775, 2.5, 7.0], [0.694, 6.25, 7.0], [2.775, 5.0, 7.0], [0.694, 8.75, 7.0], [2.775, 7.5, 7.0], [0.694, 11.251, 7.0], [2.775, 10.001, 7.0], [0.694, 13.751, 7.0], [2.775, 12.501, 7.0], [0.694, 16.251, 7.0], [2.775, 15.001, 7.0], [0.694, 18.751, 7.0], [2.775, 17.501, 7.0], [0.694, 21.251, 7.0], [2.775, 20.001, 7.0]]}, "structure_after_dft": {"cell_A": [[4.163, 0.0, 0.0], [0.0, 22.501, 0.0], [0.0, 0.0, 29.503]], "symbols": ["Sn", "Sn", "Se", "Se", "Sn", "Sn", "Se", "Se", "Sn", "Sn", "Se", "Se", "Sn", "Sn", "Se", "Se", "Sn", "Sn", "Se", "Se", "Co", "Co", "Co", "Co", "Co", "Co", "Co", "Co", "Co", "Co", "Co", "Co", "Co", "Co", "Co", "Co", "Co", "Co", "Co", "Co", "Co", "Co", "Co", "Co", "Co", "Co", "Co", "Co", "Co", "Co", "Co", "Co", "Co", "Co", "Co", "Co", "Co", "Co", "Co", "Co", "Co", "Co", "Co", "Co", "Co", "Co", "Co", "Co", "Co", "Co", "Co", "Co", "Co", "Co", "Co", "Co", "Co", "Co", "Co", "Co", "Co", "Co", "Co", "Co", "Co", "Co", "Co", "Co", "Co", "Co", "Co", "Co", "Co", "Co", "Co", "Co", "Co", "Co", "Co", "Co", "Co", "Co", "Co", "Co", "Co", "Co", "Co", "Co", "Co", "Co", "Co", "Co", "Co", "Co", "Co", "Co", "Co", "Co", "Co", "Co", "Co", "Co", "Co", "Co", "Co", "Co", "Co", "Co"], "positions_A": [[2.968, 14.669, 19.147], [6.259, 18.965, 22.009], [4.041, 17.208, 22.518], [5.042, 16.655, 18.876], [3.089, 19.051, 19.055], [5.21, 23.423, 21.518], [3.118, 22.22, 22.713], [4.955, 21.232, 18.835], [3.327, 23.751, 19.064], [7.379, 27.76, 22.263], [5.301, 26.036, 22.594], [5.091, 26.099, 18.804], [3.145, 28.149, 19.163], [7.59, 33.088, 21.923], [5.49, 31.778, 22.865], [5.374, 30.31, 18.913], [3.146, 32.596, 19.025], [6.596, 37.341, 22.114], [4.315, 35.486, 22.594], [5.418, 34.844, 18.834], [2.13, 1.248, 16.734], [0.039, 0.004, 16.821], [2.131, 3.758, 16.752], [0.052, 2.478, 16.792], [2.131, 6.288, 16.795], [0.038, 4.983, 16.796], [2.109, 8.756, 16.79], [0.055, 7.486, 16.787], [2.106, 11.25, 16.794], [0.02, 9.995, 16.716], [2.114, 13.725, 16.806], [0.045, 12.508, 16.762], [2.096, 16.248, 16.789], [0.015, 15.026, 16.792], [2.12, 18.743, 16.721], [0.024, 17.537, 16.792], [2.114, 21.246, 16.778], [0.029, 20.005, 16.787], [0.694, 1.25, 14.825], [2.775, 22.501, 14.825], [0.694, 3.75, 14.825], [2.775, 2.5, 14.825], [0.694, 6.25, 14.825], [2.775, 5.0, 14.825], [0.694, 8.75, 14.825], [2.775, 7.5, 14.825], [0.694, 11.251, 14.825], [2.775, 10.001, 14.825], [0.694, 13.751, 14.825], [2.775, 12.501, 14.825], [0.694, 16.251, 14.825], [2.775, 15.001, 14.825], [0.694, 18.751, 14.825], [2.775, 17.501, 14.825], [0.694, 21.251, 14.825], [2.775, 20.001, 14.825], [2.082, 1.25, 12.752], [0.0, 0.0, 12.752], [2.082, 3.75, 12.752], [0.0, 2.5, 12.752], [2.082, 6.25, 12.752], [0.0, 5.0, 12.752], [2.082, 8.75, 12.752], [0.0, 7.5, 12.752], [2.082, 11.251, 12.752], [0.0, 10.001, 12.752], [2.082, 13.751, 12.752], [0.0, 12.501, 12.752], [2.082, 16.251, 12.752], [0.0, 15.001, 12.752], [2.082, 18.751, 12.752], [0.0, 17.501, 12.752], [2.082, 21.251, 12.752], [0.0, 20.001, 12.752], [0.694, 1.25, 10.787], [2.775, 22.501, 10.787], [0.694, 3.75, 10.787], [2.775, 2.5, 10.787], [0.694, 6.25, 10.787], [2.775, 5.0, 10.787], [0.694, 8.75, 10.787], [2.775, 7.5, 10.787], [0.694, 11.251, 10.787], [2.775, 10.001, 10.787], [0.694, 13.751, 10.787], [2.775, 12.501, 10.787], [0.694, 16.251, 10.787], [2.775, 15.001, 10.787], [0.694, 18.751, 10.787], [2.775, 17.501, 10.787], [0.694, 21.251, 10.787], [2.775, 20.001, 10.787], [2.082, 1.25, 8.717], [0.0, 0.0, 8.717], [2.082, 3.75, 8.717], [0.0, 2.5, 8.717], [2.082, 6.25, 8.717], [0.0, 5.0, 8.717], [2.082, 8.75, 8.717], [0.0, 7.5, 8.717], [2.082, 11.251, 8.717], [0.0, 10.001, 8.717], [2.082, 13.751, 8.717], [0.0, 12.501, 8.717], [2.082, 16.251, 8.717], [0.0, 15.001, 8.717], [2.082, 18.751, 8.717], [0.0, 17.501, 8.717], [2.082, 21.251, 8.717], [0.0, 20.001, 8.717], [0.694, 1.25, 6.787], [2.775, 22.501, 6.787], [0.694, 3.75, 6.787], [2.775, 2.5, 6.787], [0.694, 6.25, 6.787], [2.775, 5.0, 6.787], [0.694, 8.75, 6.787], [2.775, 7.5, 6.787], [0.694, 11.251, 6.787], [2.775, 10.001, 6.787], [0.694, 13.751, 6.787], [2.775, 12.501, 6.787], [0.694, 16.251, 6.787], [2.775, 15.001, 6.787], [0.694, 18.751, 6.787], [2.775, 17.501, 6.787], [0.694, 21.251, 6.787], [2.775, 20.001, 6.787]]}}], "notes_on_the_results": {"notes": ["a bond in the sheet has changed by over 10%, so the barriers only say where the free sheet's edges would lie"]}, "run_times": ["starting structure from the learned potential PET-MAD, 2 runs (110 to 128 atoms): 137 to 201 s each on 16 vCPUs (AMD EPYC, Intel Xeon).", "r²SCAN+rVV10 relaxation in our DFT code, 3 runs (110 to 128 atoms): 5,801 to 6,348 s each on 60 vCPUs (AMD EPYC, Intel Xeon).", "r²SCAN+rVV10 single point in our DFT code, 2 runs (110 to 128 atoms): 2,121 to 6,465 s each on 60 vCPUs (AMD EPYC).", "r²SCAN+rVV10 single points on the whole and its two parts in our DFT code, 2 runs (110 to 128 atoms): 2,308 to 3,130 s each on 60 vCPUs (AMD EPYC)."]}